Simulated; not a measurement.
{"material": "amorphous SiO₂/largely crystalline HfO₂ with an oxide layer of 75% Pa and 25% Nb", "family": "dipole layers between amorphous silica and largely crystalline hafnia", "design": {"dopant": "Nb", "codopant": "Pa", "share": 75}, "added_cations_1e14_per_cm2": {"Nb": 1.81, "Pa": 5.44}, "method": "Learned potentials made this structure. NEP89 quenched the two films, and PET-MAD relaxed them, and then, with every mass set to 25 u, melted the middle of the stack at 5000 K, held it at 3200 K for 4.5 ps, cooled it to 1400 K in 9 ps and then to 100 K, and relaxed it. r²SCAN at 500 eV (PAW, Γ point, dipole correction) then relaxed it for up to 12 steps, towards 0.12 eV/Å. Atoms tagged 0 stayed where the potentials put them, and those tagged 2 moved as one body. The undoped stacks' and crystalline oxides' values were calculated beforehand in the DFT code, with the same PAW files. A threshold shift is the vacuum step of a blank, which is the same stack with a layer of HfO₂, less this stack's.", "check_against_measurements": "This method missed its check: for six elements, differences between mean shifts were 0.32 V off, where 0.25 was allowed and predicting no change gives 0.44. That supports a large change's direction, and not its size. The other quantities are unchecked. No measured shift was compared for Nb. No measured shift was compared for Pa.", "limits": "There is no silicon channel, gate metal or fixed charge, and the layer was put at the interface by hand. The potentials have no explicit long-range electrostatics. PET-MAD's energies favour large dipoles more than r²SCAN's do, so it probably exaggerates differences between layers. The slab's free faces can set its gap. The melt's height is fixed by an assumed volume for each oxide, which the added thickness mostly repeats.", "note": "This is one small glass. Its step scatters from glass to glass by 0.6 to 1.2 V, depending on the layer, so only the mean of many is a prediction. A state's shares are as the DFT code divides it among the atoms, and another division would give other shares.", "zero_of_the_shifts": "The blank only adds HfO₂ to HfO₂, which should shift nothing, yet its vacuum step lies 0.26 ± 0.05 V from that of the stack with no layer, for an unknown cause. So the zero of these shifts is unsure by about that much, and those from the blank were mostly more negative than the measured ones. This layer's mean shift is negative from the blank and positive from the stack with no layer, so the calculation doesn't show which way it moves a threshold.", "threshold_shift_of_all_cells_V": {"mean": -0.155, "standard_error": 0.06, "cells": 128, "mean_from_the_stack_with_no_layer": 0.11}, "r2SCAN": {"vacuum_step_hafnia_less_silica_eV": -1.218, "slab_gap_eV": 2.803, "highest_filled_state_shares": {"O": 0.93, "Si": 0.07, "Hf": 0.0, "Pa": 0.01, "Nb": 0.0}, "lowest_empty_state_shares": {"O": 0.12, "Si": 0.0, "Hf": 0.0, "Pa": 0.87, "Nb": 0.0}, "threshold_shift_V": 0.249, "largest_force_left_eV_per_angstrom": 0.071, "dopants": {"Nb": {"effective_coordination_number": 4.52, "oxygen_bond_angstrom": 1.928, "share_of_its_oxygens_on_Si": 0.18, "share_of_its_oxygens_on_Hf": 0.36}, "Pa": {"effective_coordination_number": 5.63, "oxygen_bond_angstrom": 2.191, "share_of_its_oxygens_on_Si": 0.36, "share_of_its_oxygens_on_Hf": 0.24}}, "Si_O_Si_bridges": 41, "oxygens_on_one_Si": 13, "O_O_bonds": 0}, "structure_from_the_learned_potentials": {"cell_angstrom": [10.5, 10.5, 30.0], "elements": "O O O Si O O Si O O Si Si Si O O Si Si O Si O Si O Si Si Si O O Si O Si O O O Si Si O O Si O O Si O O Si O O O O O O O O O O Si O Si Si O O Si O O O O O O O O Si O O O O Hf Hf O O O O O O O O Hf Hf O O Hf O O O Hf O O O O Hf Hf O O O O Hf O Hf O O O Hf O Hf Hf O O O O O Hf Hf Hf O O O Hf Hf O O Hf O Hf O O O Hf O Hf O O O O Hf O Hf O O Pa O O O O O O Nb O Nb Pa O O O O Pa Pa Pa O O O O O O O O Pa", "tags": "0110111100111100010000100000110111010111101111010000110011100111100010102121122122212112121111111122221112222122121112211221221112222211211222111111111111111111111111111111", "positions_angstrom": [[9.99, 1.163, 5.427], [7.071, 1.434, 11.081], [3.841, 0.331, 16.157], [6.334, 0.602, 7.216], [10.485, 8.606, 9.33], [6.127, 5.78, 14.332], [9.65, 3.968, 13.448], [1.374, 8.986, 11.414], [8.33, 4.993, 7.919], [7.31, 4.896, 9.183], [0.013, 1.588, 9.311], [3.742, 7.823, 9.478], [7.49, 9.168, 10.657], [0.404, 2.747, 10.387], [10.016, 8.405, 7.807], [2.273, 7.023, 7.037], [2.165, 5.665, 6.138], [7.61, 7.52, 10.897], [5.89, 4.426, 8.503], [10.462, 2.546, 6.216], [2.137, 4.033, 8.208], [7.879, 7.685, 5.993], [3.13, 1.944, 13.603], [8.198, 4.75, 6.302], [9.816, 9.944, 7.306], [5.176, 10.099, 6.664], [4.969, 8.501, 6.886], [7.59, 0.715, 6.198], [7.569, 2.955, 11.566], [7.178, 6.428, 9.74], [8.616, 7.689, 7.431], [4.418, 2.859, 13.99], [1.461, 3.337, 11.481], [4.98, 0.288, 17.295], [2.608, 6.528, 8.562], [7.904, 3.774, 10.185], [9.007, 10.452, 5.981], [3.544, 0.374, 13.609], [2.379, 2.222, 12.187], [7.66, 0.221, 10.07], [7.007, 3.527, 15.582], [3.49, 7.952, 6.442], [7.058, 5.53, 13.012], [5.232, 9.221, 17.623], [9.148, 0.821, 9.775], [7.798, 7.98, 14.711], [8.546, 9.016, 5.23], [0.546, 4.214, 12.567], [6.987, 0.029, 8.581], [0.841, 7.789, 7.086], [8.214, 6.169, 5.459], [1.482, 3.083, 5.855], [2.565, 4.259, 10.695], [3.858, 9.853, 14.826], [6.249, 7.796, 6.148], [5.566, 3.624, 7.104], [1.997, 5.158, 9.466], [6.838, 6.911, 12.191], [1.179, 0.488, 9.479], [2.477, 4.132, 6.623], [10.492, 2.224, 7.798], [6.606, 4.081, 12.326], [3.84, 7.129, 10.839], [2.691, 9.017, 9.148], [6.389, 1.044, 16.98], [5.664, 2.043, 7.416], [4.088, 3.887, 6.476], [4.992, 8.235, 8.475], [1.305, 9.437, 9.875], [6.736, 4.058, 6.055], [0.822, 5.963, 10.223], [9.41, 3.754, 5.872], [3.455, 0.333, 22.757], [8.841, 0.26, 20.623], [2.043, 5.59, 23.242], [2.266, 2.055, 21.081], [2.293, 9.047, 21.012], [8.664, 2.091, 24.721], [8.666, 9.087, 24.722], [10.286, 7.222, 19.088], [0.928, 0.34, 22.956], [6.179, 3.841, 22.957], [0.606, 9.091, 24.768], [6.227, 5.521, 19.431], [9.959, 0.339, 24.348], [3.568, 3.186, 16.798], [4.377, 6.676, 16.412], [2.044, 9.09, 23.242], [8.682, 5.32, 13.323], [8.664, 5.591, 24.724], [6.491, 5.492, 17.252], [8.915, 3.843, 20.637], [5.097, 7.191, 19.118], [7.274, 0.309, 19.265], [7.546, 5.49, 21.111], [7.527, 2.11, 21.1], [3.659, 7.355, 20.582], [6.169, 2.149, 19.501], [8.707, 7.334, 22.764], [3.414, 9.087, 24.715], [8.707, 0.335, 22.765], [0.605, 2.091, 24.769], [0.929, 8.966, 19.161], [4.78, 5.563, 20.935], [1.006, 5.575, 19.378], [6.18, 0.342, 22.956], [3.454, 3.837, 22.758], [0.926, 3.84, 22.954], [4.707, 7.34, 24.343], [7.734, 8.942, 17.291], [7.295, 9.091, 23.249], [2.042, 2.091, 23.241], [10.099, 9.121, 20.746], [5.853, 2.09, 24.77], [2.28, 5.666, 21.055], [4.56, 0.927, 18.755], [10.102, 5.529, 20.95], [4.707, 0.339, 24.342], [9.959, 3.839, 24.348], [1.007, 2.167, 19.28], [4.809, 2.04, 20.961], [0.929, 7.339, 22.955], [6.18, 7.341, 22.958], [3.67, 3.837, 20.672], [4.707, 3.839, 24.342], [5.854, 5.589, 24.77], [2.942, 4.986, 15.075], [6.381, 8.805, 19.315], [10.002, 3.774, 15.012], [7.294, 2.091, 23.248], [3.412, 2.088, 24.712], [3.414, 5.591, 24.713], [0.607, 5.589, 24.768], [9.959, 7.339, 24.347], [4.808, 9.231, 20.581], [8.998, 7.276, 20.677], [3.456, 7.335, 22.757], [7.529, 3.806, 19.116], [1.941, 0.314, 19.164], [8.704, 3.838, 22.765], [7.294, 5.59, 23.25], [5.854, 9.092, 24.769], [3.493, 0.344, 20.578], [0.807, 8.511, 16.982], [9.288, 10.423, 15.765], [8.606, 4.281, 16.846], [7.577, 9.036, 21.098], [9.168, 7.239, 11.211], [8.674, 2.237, 17.313], [8.834, 2.808, 12.598], [1.953, 2.306, 14.678], [9.776, 0.053, 18.653], [8.367, 0.362, 17.274], [8.956, 6.226, 16.437], [1.858, 3.473, 16.153], [9.691, 8.234, 15.497], [1.306, 5.252, 17.164], [2.322, 7.335, 18.995], [2.203, 3.816, 19.284], [2.784, 8.643, 14.875], [5.066, 4.218, 15.554], [0.476, 7.204, 12.15], [2.264, 6.904, 16.044], [10.11, 8.579, 13.385], [10.129, 4.024, 18.942], [10.009, 1.997, 20.624], [5.032, 3.816, 19.108], [0.936, 2.353, 17.276], [0.725, 6.715, 14.586], [5.31, 9.119, 14.836], [7.588, 7.173, 19.255], [6.238, 7.619, 16.037]]}, "structure_after_r2SCAN": {"cell_angstrom": [10.5, 10.5, 30.0], "elements": "O O O Si O O Si O O Si Si Si O O Si Si O Si O Si O Si Si Si O O Si O Si O O O Si Si O O Si O O Si O O Si O O O O O O O O O O Si O Si Si O O Si O O O O O O O O Si O O O O Hf Hf O O O O O O O O Hf Hf O O Hf O O O Hf O O O O Hf Hf O O O O Hf O Hf O O O Hf O Hf Hf O O O O O Hf Hf Hf O O O Hf Hf O O Hf O Hf O O O Hf O Hf O O O O Hf O Hf O O Pa O O O O O O Nb O Nb Pa O O O O Pa Pa Pa O O O O O O O O Pa", "tags": "0110111100111100010000100000110111010111101111010000110011100111100010102121122122212112121111111122221112222122121112211221221112222211211222111111111111111111111111111111", "positions_angstrom": [[9.99, 1.163, 5.427], [6.975, 1.31, 10.988], [3.401, -0.402, 15.877], [6.334, 0.602, 7.216], [10.471, 8.583, 9.335], [5.904, 5.427, 14.135], [9.537, 3.741, 13.321], [1.333, 8.968, 11.411], [8.33, 4.993, 7.919], [7.31, 4.896, 9.183], [-0.029, 1.54, 9.277], [3.732, 7.794, 9.463], [7.518, 9.068, 10.65], [0.307, 2.752, 10.294], [10.016, 8.405, 7.807], [2.273, 7.023, 7.037], [2.165, 5.665, 6.138], [7.638, 7.423, 10.91], [5.89, 4.426, 8.503], [10.462, 2.546, 6.216], [2.137, 4.033, 8.208], [7.879, 7.685, 5.993], [2.84, 1.443, 13.374], [8.198, 4.75, 6.302], [9.816, 9.944, 7.306], [5.176, 10.099, 6.664], [4.969, 8.501, 6.886], [7.59, 0.715, 6.198], [7.486, 2.805, 11.436], [7.221, 6.432, 9.677], [8.616, 7.689, 7.431], [4.126, 2.343, 13.807], [1.384, 3.209, 11.409], [4.553, -0.379, 16.999], [2.608, 6.528, 8.562], [7.89, 3.72, 10.135], [9.007, 10.452, 5.981], [3.237, -0.136, 13.322], [2.215, 1.944, 11.964], [7.654, 0.119, 10.052], [6.673, 3.081, 15.199], [3.49, 7.952, 6.442], [6.92, 5.276, 12.862], [4.985, 8.568, 17.268], [9.136, 0.748, 9.776], [7.507, 7.662, 14.368], [8.546, 9.016, 5.23], [0.473, 4.024, 12.538], [6.987, 0.029, 8.581], [0.841, 7.789, 7.086], [8.214, 6.169, 5.459], [1.482, 3.083, 5.855], [2.514, 4.173, 10.713], [3.484, 9.229, 14.461], [6.249, 7.796, 6.148], [5.566, 3.624, 7.104], [2.015, 5.128, 9.483], [6.761, 6.679, 12.072], [1.161, 0.466, 9.459], [2.477, 4.132, 6.623], [10.492, 2.224, 7.798], [6.445, 3.855, 12.167], [3.824, 7.073, 10.814], [2.683, 8.999, 9.165], [5.893, 0.529, 16.79], [5.664, 2.043, 7.416], [4.088, 3.887, 6.476], [4.992, 8.235, 8.475], [1.288, 9.422, 9.87], [6.736, 4.058, 6.055], [0.864, 5.964, 10.244], [9.41, 3.754, 5.872], [2.883, -0.4, 22.439], [8.325, -0.393, 20.339], [1.47, 4.856, 22.924], [1.708, 1.307, 20.763], [1.729, 8.296, 20.698], [8.091, 1.358, 24.403], [8.093, 8.354, 24.405], [9.783, 6.528, 18.785], [0.355, -0.393, 22.638], [5.606, 3.108, 22.639], [0.033, 8.357, 24.45], [5.669, 4.817, 19.139], [9.387, -0.394, 24.031], [3.215, 2.673, 16.464], [4.077, 6.128, 15.974], [1.471, 8.356, 22.924], [8.517, 5.047, 13.232], [8.092, 4.858, 24.406], [5.971, 4.728, 16.983], [8.374, 3.16, 20.315], [4.555, 6.512, 18.846], [6.818, -0.416, 18.942], [6.99, 4.81, 20.78], [6.97, 1.389, 20.772], [3.117, 6.606, 20.302], [5.646, 1.444, 19.159], [8.134, 6.601, 22.446], [2.841, 8.354, 24.397], [8.135, -0.398, 22.448], [0.033, 1.357, 24.452], [0.476, 8.235, 18.892], [4.228, 4.832, 20.63], [0.485, 4.862, 19.056], [5.607, -0.391, 22.638], [2.882, 3.104, 22.441], [0.354, 3.106, 22.636], [4.135, 6.606, 24.026], [7.539, 8.397, 16.856], [6.723, 8.357, 22.931], [1.469, 1.357, 22.923], [9.533, 8.444, 20.374], [5.281, 1.357, 24.452], [1.733, 4.95, 20.738], [4.063, 0.127, 18.478], [9.552, 4.83, 20.633], [4.134, -0.395, 24.024], [9.387, 3.106, 24.03], [0.453, 1.376, 18.948], [4.262, 1.305, 20.63], [0.356, 6.606, 22.638], [5.608, 6.608, 22.64], [3.112, 3.091, 20.36], [4.135, 3.106, 24.025], [5.281, 4.856, 24.453], [2.5, 4.492, 14.83], [5.807, 8.136, 19.136], [9.808, 3.416, 14.889], [6.721, 1.358, 22.93], [2.84, 1.354, 24.394], [2.842, 4.858, 24.395], [0.034, 4.855, 24.45], [9.387, 6.606, 24.03], [4.252, 8.5, 20.359], [8.456, 6.582, 20.346], [2.884, 6.602, 22.439], [6.994, 3.109, 18.804], [1.462, -0.414, 18.856], [8.132, 3.105, 22.448], [6.722, 4.857, 22.932], [5.281, 8.359, 24.452], [2.966, -0.357, 20.291], [0.475, 7.918, 16.746], [9.045, 10.014, 15.578], [8.126, 3.795, 16.574], [7.038, 8.332, 20.809], [9.178, 7.124, 11.286], [8.195, 1.726, 16.933], [8.746, 2.6, 12.453], [1.624, 1.741, 14.417], [9.359, -0.36, 18.403], [7.979, -0.126, 17.001], [8.276, 5.813, 16.105], [1.444, 2.906, 15.898], [9.319, 7.819, 15.304], [0.908, 4.67, 16.909], [1.841, 6.617, 18.669], [1.632, 3.072, 18.999], [2.406, 8.012, 14.406], [4.694, 3.765, 15.277], [0.542, 7.167, 12.161], [1.958, 6.331, 15.846], [10.071, 8.428, 13.366], [9.549, 3.411, 18.557], [9.476, 1.37, 20.348], [4.495, 3.1, 18.834], [0.55, 1.717, 16.964], [0.354, 6.318, 14.469], [4.954, 8.532, 14.533], [7.04, 6.526, 18.904], [6.014, 7.105, 15.709]]}, "run_times": ["melt and quench of 2 cells with the learned potential PET-MAD, 64 runs (172 atoms): 2,257 to 5,533 s each on 4 vCPUs (AMD EPYC, Intel Xeon).", "r²SCAN relaxation, 128 runs (172 atoms): 308 to 2,374 s each on 16 vCPUs (AMD EPYC, Intel Xeon).", "HSE06 single point, 4 runs (172 atoms): 555 to 691 s each on 16 vCPUs (AMD EPYC)."]}